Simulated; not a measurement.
{"formula": "NpPd3", "space_group": "Pm-3m", "property": "surface energy and work function", "of": {"face": "(1 1 1)", "termination": "NpPd3, with NpPd3 at 2.38 Å beneath it as cut"}, "method": {"name": "r²SCAN on a slab", "program": "dft", "known_error": "In our r²SCAN tests on four faces of Fe and Ni, work functions were 0.25 to 1.0 eV too low, and Fe's mean surface energy matched measurement; other magnets' are untested."}, "notes": ["The slab was started in the crystal's magnetic order, and no other was tried at the face.", "Its f electrons can settle in other orbitals than the crystal's, which isn't checked directly. In our tests that moved a metal's surface energy by about 0.1 J/m², and made an oxide's far too high.", "The surface stress is rough: in our test on one face of a metal, it went from 0.8 to 1.9 N/m with the mesh and the thickness.", "The moments are sizes, for each element's outermost atoms, however deep those lie. Each is within a sphere whose radius is about 0.4 of its atom's shortest bond, so a change in that bond at the face changes the value by that alone.", "The cut breaks 20.3 Np–Pd (2.92 Å) and 20.3 Pd–Pd (2.92 Å) bonds per nm², for the two new faces together.", "The slab is bare and stoichiometric. A learned potential (PET-OMat) chose its cut and starting positions, from which r²SCAN relaxed it. A reconstruction may have been missed, and no other thickness was tried.", "The values leave out spin–orbit coupling.", "The remaining notes are on the crystal's structure and ground state.", "A partly filled 5f shell has several states in r²SCAN, and a calculation can end in one that is up to 0.1 eV per atom above the lowest, with another gap and another ranking of the magnetic orders. In our tests, r²SCAN's volumes for metals with moments on uranium, plutonium or americium ran from 6% too small to 15% too large.", "The ground state's moments on neptunium are the spins alone, without the orbital moments that spin–orbit coupling brings. The real moments on neptunium, and their order, may be quite different, and in many such metals they vanish.", "DFT can miss strong correlation in the 5f bands of neptunium, so the real states at the Fermi level may be quite different.", "r²SCAN can give a metal moments that are too large, or that the real one lacks, and can choose the wrong order."], "caution": "The crystal's structure or ground state is in some doubt; see the notes after the results.", "structure": {"cell": {"a": 4.126}, "sites": [["Np", "1a", 0, 0, 0], ["Pd", "3c", 0, 0.5, 0.5]], "relaxed_in": "r²SCAN", "starting_structure": "a measured one from the Crystallography Open Database", "slab": {"atoms": 24, "thickness_A": 14.3, "surface_cell": {"a": 5.83, "b": 5.84, "gamma": 120.0}}}, "values": {"surface_energy_J_per_m2": 1.41, "work_function_eV": 3.83, "tensile_surface_stress_averaged_over_directions_N_per_m": 2.0, "outer_atoms_move_out_from_slab_middle_A": {"Np": 0.18, "Pd": -0.07}, "moment_within_spheres_of_topmost_atoms_μB": {"Np": 3.68}, "their_moment_within_spheres_in_the_crystal_μB": {"Np": 3.23}}, "ground_state": {"method": "r²SCAN", "program": "dft", "energy_above_hull_meV_per_atom": 0, "magnetic_order": "antiferromagnetic"}, "notes_on_the_results": {"notes": ["The remaining notes are on the crystal's structure and ground state.", "Spin–orbit coupling takes the ground state's density of states at the Fermi level from 0.41 to 1.03 per eV per atom. So large a change may come from a sharp peak, and is then unreliable."]}, "run_times": {"this_property": ["The learned potential PET-OMat, first guess at the structure, which DFT may not use (8 atoms): 14 s on 4 vCPUs (Intel Xeon).", "The learned potential PET-OMat, screening and relaxations of candidate slabs, 3 runs (at most 96 atoms): from 34 s (1 face) to 88 s (8 faces) on 16 vCPUs (AMD EPYC), summing to 2.6 min.", "r²SCAN relaxation in a fixed cell (24 atoms, 49 k-points, spin-polarised, cell with vacuum, 4 steps): 37 min on 4 vCPUs (Intel Xeon Platinum 8259CL).", "r²SCAN relaxation in a fixed cell, 2 runs (spin-polarised, cell with vacuum): 6.5 min (24 atoms, 49 k-points, 3 steps) and 31 min (32 atoms, 35 k-points, 4 steps) on 16 vCPUs (AMD EPYC).", "r²SCAN relaxation in a fixed cell (32 atoms, 35 k-points, spin-polarised, cell with vacuum, 4 steps): 66 min on 32 vCPUs (AMD EPYC).", "r²SCAN single point, 4 runs (spin-polarised): from 66 s (8 atoms, 1,400 k-points) to 29 min (32 atoms, 70 k-points, cell with vacuum) on 16 vCPUs, summing to 40 min.", "r²SCAN single point, 2 runs (8 atoms, spin-polarised): 29 s (1,600 k-points) and 7.8 min (1,610 k-points) on one H100 GPU.", "r²SCAN single point (32 atoms, 70 k-points, spin-polarised, cell with vacuum): 48 min on 32 vCPUs (Intel Xeon).", "r²SCAN single point, with its SCF unconverged, 2 runs (spin-polarised): 16 min (8 atoms, 1,610 k-points) and 35 min (32 atoms, 70 k-points, cell with vacuum) on 16 vCPUs.", "r²SCAN relaxation in a fixed cell, with its SCF unconverged (32 atoms, 35 k-points, spin-polarised, cell with vacuum): 35 min on 16 vCPUs (AMD EPYC).", "Together these used 108 vCPU-hours and 8.3 min of an H100.", "These runs were for 4 cuts of its faces together."]}}